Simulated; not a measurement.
{"formula": "Bi2NiTeO8", "space_group": "Cmmm", "property": "phonon spectrum", "method": {"name": "harmonic phonons by finite displacements in r²SCAN+U", "program": "Our DFT code for the forces and phonopy 4.13 for the interpolation, with our own scripts for the force constants and sums", "known_error": "In our tests of r²SCAN, 11 of 136 crystals with a measured structure had an imaginary mode, and in 7 crystals whose lowest mode was at 20i to 73i cm⁻¹, VASP's lay within 9 cm⁻¹ of it."}, "notes": ["The force constants are from frozen waves at 8 distinct wavevectors, on a superlattice that is at least 9 Å across.", "Its magnetic state has less symmetry than its space group, as has any distortion that comes with it, which can split modes, and where it makes two kinds of one named point, the softer is listed.", "The electrons are smeared by 0.15 eV, which weakens any anomaly that comes from the Fermi surface.", "The zone's boundary is listed only where a wave doubles the cell.", "r²SCAN can invent an imaginary mode in a magnetic metal: in our test it gave a stable ferromagnet (hcp Co) a large one, in two programs.", "The k-points can move a metal's low modes far: in our tests a denser mesh raised one by half in one metal, and made a large imaginary one real in another.", "The dispersion's lines are in the reciprocal axes of the conventional cell, and run from Γ up to the wave that doubles the primitive cell. A point with * is interpolated, which is least sure for the lowest branches, and can make a real mode imaginary. On a superlattice under 10 Å across, a low mode with * can be off by half or more, as one was in our test of HfVGe. The moments make some equivalent directions unlike. Each line is only one of those, and its indices don't say which.", "A negative frequency is an imaginary one.", "Wavevectors q are in the reciprocal axes of the conventional cell.", "The vibrations are calculated without spin–orbit coupling, which can shift them with such heavy atoms.", "The remaining notes are on the crystal's structure and ground state.", "r²SCAN+U can choose the wrong magnetic order, or give one to a crystal that really has none."], "caution": "Some of these results are doubtful; see the notes after them.", "structure": {"cell": {"a": 6.802, "b": 6.958, "c": 6.695}, "sites": [["Bi", "4k", 0, 0, 0.2434], ["Ni", "2b", 0.5, 0, 0], ["Te", "2c", 0.5, 0, 0.5], ["O", "4g", 0.2067, 0, 0], ["O", "4h", 0.2146, 0, 0.5], ["O", "8n", 0, 0.3202, 0.2769]], "relaxed_in": "r²SCAN+U (U = 2.4 eV on Ni)", "starting_structure": "a calculated one from the Alexandria database"}, "values": {"has_imaginary_modes": true, "most_imaginary_frequency_cm-1": -354, "most_imaginary_at": "q = (1/2, 1/2, 0)", "highest_frequency_cm-1": 683, "optical_frequencies_at_gamma_cm-1": [-169, 65, 85, 90, 112, 147, 177, 182, 200, 202, 204, 217, 217, 230, 260, 267, 267, 307, 345, 349, 381, 413, 414, 433, 467, 489, 510, 515, 533, 567, 585, 628, 668], "frequencies_at_zone_boundary_cm-1": {"q = (1/2, 1/2, 0)": [-354, 66, 76, 83, 100, 103, 124, 132, 134, 146, 156, 165, 172, 208, 211, 246, 252, 254, 268, 315, 319, 320, 344, 383, 400, 413, 429, 479, 482, 514, 520, 530, 558, 579, 616, 666], "q = (1/2, 1/2, 1/2)": [-222, 77, 91, 92, 93, 104, 123, 127, 151, 153, 160, 171, 186, 190, 212, 218, 253, 257, 261, 280, 313, 318, 369, 388, 398, 405, 411, 466, 494, 497, 540, 543, 558, 568, 620, 665], "q = (1, 0, 0)": [-71, 53, 60, 66, 100, 102, 116, 129, 153, 165, 174, 192, 199, 219, 226, 230, 239, 272, 284, 288, 291, 348, 385, 394, 394, 416, 436, 462, 472, 495, 515, 524, 535, 581, 617, 680], "q = (1, 0, 1/2)": [-50, 63, 67, 78, 98, 125, 136, 149, 149, 164, 165, 170, 192, 199, 215, 230, 232, 258, 275, 284, 302, 339, 378, 388, 397, 418, 434, 445, 489, 517, 520, 520, 522, 585, 620, 676], "q = (0, 0, 1/2)": [37, 62, 70, 73, 82, 117, 137, 144, 150, 156, 164, 177, 186, 201, 204, 255, 255, 274, 279, 279, 295, 318, 336, 346, 400, 427, 429, 441, 509, 518, 518, 528, 546, 588, 624, 667]}, "dispersion_cm-1": {"(ζ, 0, 0)": {"ζ = 0": [-169, 0, 0, 0, 65, 85, 90, 112, 147, 177, 182, 200, 202, 204, 217, 217, 231, 260, 267, 267, 307, 345, 349, 381, 413, 414, 433, 467, 489, 510, 515, 533, 567, 585, 628, 668], "ζ = 5/12*": [-243, 28, 62, 70, 95, 103, 110, 114, 137, 145, 163, 180, 182, 193, 219, 248, 258, 261, 265, 297, 313, 319, 369, 382, 398, 411, 431, 468, 480, 508, 527, 530, 541, 573, 599, 664], "ζ = 1/2*": [-238, 37, 65, 73, 97, 110, 118, 122, 135, 138, 157, 181, 182, 189, 218, 244, 259, 259, 267, 304, 314, 317, 373, 379, 403, 409, 431, 468, 481, 506, 523, 530, 534, 574, 595, 664], "ζ = 1": [-71, 53, 60, 66, 100, 102, 116, 129, 153, 165, 174, 192, 199, 219, 226, 230, 239, 272, 284, 288, 291, 348, 385, 394, 394, 416, 436, 462, 472, 495, 515, 524, 535, 581, 617, 680]}, "(0, ζ, 0)": {"ζ = 0": [-169, 0, 0, 0, 65, 85, 90, 112, 147, 177, 182, 200, 202, 204, 217, 217, 231, 260, 267, 267, 307, 345, 349, 381, 413, 414, 433, 467, 489, 510, 515, 533, 567, 585, 628, 668], "ζ = 5/12*": [-273, 40, 41, 61, 76, 98, 108, 126, 142, 171, 177, 184, 198, 202, 217, 219, 237, 254, 268, 296, 297, 342, 347, 385, 411, 413, 435, 469, 478, 513, 519, 538, 574, 584, 642, 677], "ζ = 1/2*": [-269, 47, 51, 60, 78, 106, 107, 137, 138, 166, 176, 186, 192, 202, 219, 220, 238, 250, 273, 292, 300, 345, 347, 386, 409, 413, 435, 469, 470, 513, 520, 544, 570, 583, 642, 679], "ζ = 1": [-71, 53, 60, 66, 100, 102, 116, 129, 153, 165, 174, 192, 199, 219, 226, 230, 239, 272, 284, 288, 291, 348, 385, 394, 394, 416, 436, 462, 472, 495, 515, 524, 535, 581, 617, 680]}, "(0, 0, ζ)": {"ζ = 0": [-169, 0, 0, 0, 65, 85, 90, 112, 147, 177, 182, 200, 202, 204, 217, 217, 231, 260, 267, 267, 307, 345, 349, 381, 413, 414, 433, 467, 489, 510, 515, 533, 567, 585, 628, 668], "ζ = 1/4*": [-73, 24, 40, 69, 78, 80, 102, 125, 149, 171, 180, 188, 202, 204, 207, 216, 244, 257, 273, 274, 302, 341, 348, 360, 404, 424, 429, 454, 496, 515, 520, 528, 559, 587, 626, 667], "ζ = 1/2": [37, 62, 70, 73, 82, 117, 137, 144, 150, 156, 164, 177, 186, 201, 204, 255, 255, 274, 279, 279, 295, 318, 336, 346, 400, 427, 429, 441, 509, 518, 518, 528, 546, 588, 624, 667]}}, "density_of_states": {"bin_width_cm-1": 40, "percent_of_modes": [0, 7, 8, 10, 10, 6, 8, 6, 4, 5, 7, 4, 6, 6, 4, 3, 3, 0], "percent_imaginary": 2.7}, "mean_frequency_cm-1": null, "zero_point_energy_meV_per_atom": null, "vibrational_entropy_J_per_K_mol_atoms": null, "isochoric_heat_capacity_J_per_K_mol_atoms": null}, "ground_state": {"method": "r²SCAN+U", "program": "our DFT code", "energy_above_hull_meV_per_atom": 118, "magnetic_order": "antiferromagnetic", "kind_of_order_is_decided_in_this_method": false}, "notes_on_the_results": {"notes": ["The imaginary modes weren't calculated again with more k-points, although too few can make one where the bands are steep.", "There are imaginary modes at 7 of the 8 wavevectors that were calculated. The lowest calculated mode is 354i cm⁻¹ at q = (1/2, 1/2, 0). It has 100% of its kinetic energy on O. O moves furthest. So the crystal, as calculated, would distort at 0 K.", "The sums over the modes don't count as values, since they need every mode to be real. With every imaginary mode, which is 2.7% of all, taken as a real one of the same size, the sums over the zone give a mean frequency of 303 cm⁻¹, a zero-point energy of 56.4 meV per atom, and at 298 K an entropy of 23.0 and a heat capacity of 20.3 J/(K·mol of atoms). The lowest gap in the spectrum runs from 588 to 595 cm⁻¹.", "It's calculated as a metal, without LO–TO splitting, so if the real crystal has a gap, the top of each band of modes may be too low.", "The forces are those of its calculated antiferromagnetic order at 0 K.", "The remaining notes are on the crystal's structure and ground state.", "The magnetic order is undecided, since the lowest states are too close to rank with confidence.", "The crystal comes out as a metal with its U, which suits insulators: a U favours moments, and an order of charges or orbitals that would open a gap can be missed."]}, "run_times": {"this_property": ["Our DFT code, r²SCAN+U single point, 102 runs (spin-polarised): from 41 s (24 atoms, 240 k-points) to 16 min (48 atoms, 120 k-points) on 16 vCPUs, summing to 5.7 h.", "phonopy, phonon spectrum and thermal properties from given force constants (12 atoms): 2 s on 4 vCPUs (Intel Xeon).", "phonopy, phonon density of states from given force constants (12 atoms): 1 s on 4 vCPUs (Intel Xeon).", "phonopy, phonon dispersion from given force constants (12 atoms): 1 s on 4 vCPUs (Intel Xeon).", "Together these used 91 vCPU-hours."]}}